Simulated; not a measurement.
{"formula": "Li2CaMnI6", "space_group": "R3", "property": "band gap", "method": {"name": "HSE06, without phonons or spin–orbit coupling, but for the values that name the coupling", "program": "dft"}, "notes": ["Whether the gap is direct is judged in the zone of the magnetic cell, which is twice as large as the crystal's primitive cell and folds its bands.", "Excitations within a partly filled d shell can absorb light far below this gap.", "That is with the moments along c, and is only an estimate, since a magnet's band edges may be other states in the two methods.", "The remaining notes are on the crystal's structure and ground state.", "r²SCAN+U+rVV10 can choose the wrong magnetic order, or give one to a crystal that really has none."], "caution": "The crystal's structure or ground state is in some doubt; see the notes after the results.", "structure": {"cell": {"a": 7.429, "c": 20.612}, "sites": [["Li", "3a", 0, 0, 0], ["Li", "3a", 0, 0, 0.4981], ["Ca", "3a", 0, 0, 0.1836], ["Mn", "3a", 0, 0, 0.6823], ["I", "9b", 0.0046, 0.3358, 0.7557], ["I", "9b", 0.0152, 0.6959, 0.594]], "relaxed_in": "r²SCAN+U+rVV10 (U = 1.7 eV on Mn)", "starting_structure": "a calculated one from the Alexandria database"}, "values": {"band_gap_eV": 4.23, "gap_type": "indirect", "least_direct_gap_eV": 4.31, "band_gap_with_spin_orbit_eV": 3.93, "sizes_of_the_largest_moments_within_atomic_spheres_μB": {"Mn": 4.63}}, "ground_state": {"method": "r²SCAN+U+rVV10", "program": "dft", "energy_above_hull_meV_per_atom": 36, "band_gap_eV": 3.61, "band_gap_with_spin_orbit_eV": 3.31, "magnetic_order": "antiferromagnetic", "kind_of_order_is_decided_in_this_method": false}, "notes_on_the_results": {"notes": ["The gap with spin–orbit coupling is HSE06's, less the 0.30 eV that the coupling takes from the gap in r²SCAN+U+rVV10 on this structure.", "The remaining notes are on the crystal's structure and ground state.", "The magnetic order is undecided, since the lowest states are too close to rank with confidence. The spins lie 7.4 Å or more apart and hardly couple, so they would be paramagnetic at all but the lowest temperatures.", "The ground state's band edges weren't searched for again with spin–orbit coupling, so its gap with that may be too wide."], "on_the_method": {"known_error": "We have no test on such salts of divalent manganese, and in our tests on ten ionic halides without moments, to which it gave 4 to 6 eV, HSE06 was 1.1 to 2.6 eV narrower than the measured band gap."}}, "run_times": {"this_property": ["HSE06 single point with band energies (20 atoms, 16 k-points, bands at 4 k-points, spin-polarised): 59 s on 32 vCPUs (AMD EPYC)."]}}